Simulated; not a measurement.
{"formula": "Sr6Sc2Al4O15", "space_group": "C2", "property": "point defect", "of": {"defect": "F on O's site", "site": ["O", "4c", 0.0707, 0.6064, 0.6894]}, "method": {"name": "HSE06 supercell at one k-point, with the atoms held where r²SCAN left them after a search in PBEsol, and corrected for its size", "program": "VASP 6.6.1, with our DFT code for the band gap and the permittivities, and pydefect 0.10.1 for the correction"}, "notes": ["Only the nearest neighbours are listed, so longer bonds may be left out.", "The remaining notes are on the crystal's structure and ground state.", "The gap in r²SCAN is typically 20 to 30% too narrow, by our tests."], "caution": "Some of these results are doubtful; see the notes after them.", "structure": {"cell": {"a": 17.215, "b": 5.626, "c": 7.559, "beta": 91.33}, "sites": [["Sr", "2a", 0, 0, 0], ["Sr", "2b", 0, 0.9401, 0.5], ["Sr", "4c", 0.1621, 0.5464, 0.9722], ["Sr", "4c", 0.1736, 0.5268, 0.4983], ["Sc", "4c", 0.1583, 0.0263, 0.2489], ["Al", "4c", 0.0153, 0.5007, 0.2283], ["Al", "4c", 0.1923, 0.0352, 0.7552], ["O", "2a", 0, 0.4846, 0], ["O", "4c", 0.0549, 0.2225, 0.2779], ["O", "4c", 0.0707, 0.6064, 0.6894], ["O", "4c", 0.0874, 0.7222, 0.2537], ["O", "4c", 0.1401, 0.03, 0.9535], ["O", "4c", 0.1616, 0.0296, 0.5303], ["O", "4c", 0.2383, 0.3012, 0.2278], ["O", "4c", 0.2472, 0.3006, 0.7664]], "relaxed_in": "r²SCAN", "starting_structure": "a guess, made by putting other elements into another crystal's structure, and relaxing or resizing it with learned potentials"}, "values": {"host_band_gap_eV": 5.78, "stable_charges": null, "transition_levels": [{"charges": "+1/-1", "above_valence_band_eV": null, "below_conduction_band_eV": null}]}, "ground_state": {"method": "r²SCAN", "program": "our DFT code", "energy_above_hull_meV_per_atom": 0, "magnetic_order": "none"}, "notes_on_the_results": {"notes": ["Charges from +1 to −1 were calculated, in a supercell of 108 atoms whose images lie 11.7 Å apart. There, at one mean-value k-point, away from Γ, VASP relaxed 13 defect structures with PBEsol, and then, with r²SCAN, the best at each charge that the defect held. A relaxation stops, often at its first step in the second functional, once it is predicted to gain under 4 meV more in the first or 8 meV in the second, and that gain is counted. One that runs out of steps may have up to 50 meV left. The size correction (after Kumagai and Oba) uses a static permittivity of 13.2 to 18.2 by axis. Of three sites it is on the one that is lowest at a charge of +1, by 0.52 and 0.81 eV in PBEsol. Its other charges were started only there, and on another site its levels may differ. Of the eight sites that O has, only three were calculated.", "VASP then ran HSE06 on two of the defect's structures and on the perfect cell, with the atoms held. Those are the states that were stable in r²SCAN or might become so, and the hybrid hasn't tested any other charge. The valence-band top is the perfect cell's highest level, moved by r²SCAN's step from its k-point to the true top, and the gap of 5.8 eV is HSE06's by our DFT code.", "As the Fermi level rises through the gap, the defect's charge seems to go from +1 to −1. (+1/−1) isn't settled: at a charge of 0, the search for a trapped electron found only one that has at most a quarter of its orbital on any one atom, and whose depth this method can't give. Such a carrier can still be a small polaron that one atom shares with its neighbours. By r²SCAN or r²SCAN+rVV10, with the self-interaction taken out, most that we examined had over two thirds of their orbital on seven atoms. Whatever that state's energy, the charges +1 and −1 cross 4.86 eV above the valence-band top and 0.91 eV below the conduction-band bottom, so the donor level is at least that deep. The charge of −1 may not be stable at all, since the state at a charge of 0 may lie lower.", "Counting from the valence-band top, the study from r²SCAN's energies, in the same gap, has (+1/−1) unsettled at 4.84 eV.", "At a charge of +1, it has 1 Al at 1.75 Å and 1 Sr at 2.41 Å, where O had 1 Al at 1.73 Å and 1 Sr at 2.35 Å, and lies 0.4 Å off the site. At a charge of −1, it has 2 Al at 1.93 to 2.68 Å and 4 Sr at 2.58 to 2.80 Å, where O had 1 Al at 1.73 Å and 3 Sr at 2.35 to 2.65 Å, and lies 1.4 Å off the site.", "HSE06 often makes so wide a gap too narrow, by a few tenths of an eV or, in the widest, by over 2 eV, so levels may lie further from one edge or both than is given, and one just inside the true gap may be missed."], "on_the_method": {"known_error": "Twenty donors' levels were 0.13 eV from measured ones on average, but the eight deeper than 0.1 eV were 0.3 off and the worst 1.2."}}, "run_times": {"this_property": ["Our DFT code, r²SCAN single point (27 atoms, 24 k-points): 25 s on 4 vCPUs (Intel Xeon).", "Our DFT code, HSE06 single point with band energies (27 atoms, 15 k-points, bands at 2 k-points): 97 s on 16 vCPUs (Intel Xeon).", "Our DFT code, r²SCAN single point with band energies (27 atoms, 50 k-points, bands at 4 k-points): 13 s on 16 vCPUs (Intel Xeon).", "Our DFT code, r²SCAN DFPT Γ-point phonons, permittivity and Born charges with their ground state (27 atoms, 24 k-points, further k-points of its own for the field's response): 82 s on 16 vCPUs (Intel Xeon).", "pydefect, finite-size charge corrections, 19 runs: 2 to 6 s each on 4 vCPUs, summing to 48 s.", "Its runs, timed or not, include those on the perfect crystal, and the semilocal search for the defect's structures."]}}